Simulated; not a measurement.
{"molecule": "WH6", "what": "The cross section and rate for the ionisation of tungsten hexahydride by electrons, with its polarisability, in the gas", "formula": "H6W", "about": "Each species is calculated as one molecule in vacuum, in its lowest form found. Molecules are chosen to fill series, and some have never been made.", "series": ["The ions of WX6, in the gas", "The ions of WHₙ, in the gas", "The ions of WH₆₋ₙFₙ, in the gas", "The ions of WH₆₋ₙClₙ, in the gas"], "method": {"structure": "The lowest form found of the neutral, a singlet, from starts that the learned potential OrbMol-v2 proposed. It was relaxed in ωB97X-D3(BJ), in PySCF.", "cross_section": "The binary-encounter-Bethe (BEB) model of Kim and Rudd (Phys. Rev. A 50, 3954), a formula with no fitted constant, on the binding and kinetic energies of Hartree–Fock orbitals from PySCF 2.15.1. Those are in def2-TZVP. The level with the largest share (100%) of the orbital that ωB97X-D3(BJ)'s ion lacks is moved to ωB97M-V's vertical ionisation energy, as is any that lies above that, and the others keep Hartree–Fock's energies, which are often too deep. The rates depend strongly on those levels, so they're rougher than the peak. It's the total over all the ions that a collision gives, but leaves out excitation followed by autoionisation. Orbitals of like energies are listed together. Atoms beyond Ne have that basis uncontracted, and SBKJC core potentials, after Huo and Kim (Chem. Phys. Lett. 319, 576). Ionisation from those cores is left out.", "on_G₀W₀'s_levels": "The same sum, on ωB97X-D3(BJ)'s orbitals in that basis, with their binding energies from PySCF's G₀W₀ (density-fitted, by analytic continuation), and with no level moved. Each estimates a band of the photoelectron spectrum, without spin–orbit coupling, though beyond about 20 eV a real band often breaks up into satellites. Levels that DFT puts deeper than 40 eV only keep DFT's energies, and are marked so. A level's make-up is Löwdin's, in the free atoms' orbitals.", "dipole_and_polarisability": "ωB97M-V without its VV10 term, in PySCF, with all electrons in x2c-TZVPPall and diffuse functions. The polarisability is the electronic part alone, from the dipole in small static fields."}, "checks_against_measurements": ["On 1 measured peak cross section of a transition metal's compound, BEB on Hartree–Fock's levels is off by 0.30 Å² (2.0%), but that is too few to judge. BEB on G₀W₀'s levels is off by 9.7%.", "The rates, and the cross sections away from the peak, aren't checked.", "On 23 measured first photoelectron bands of transition metals' compounds (mostly closed shells), G₀W₀ is off by a mean of 0.25 eV (2.6%) and at most 0.7 eV, which passes the limit of 5% that was set beforehand. Their deeper levels aren't checked.", "On 16 measured polarisabilities (of hydrides, halides, three metallocenes and OsO4), ωB97M-V is off by a mean of 0.31 Å³ (3.6%), which passes the limit of 6% that was set beforehand, as do its trends. It had no case like this one, so this counts as unchecked."], "vertical_ionisation_energy_eV": {"ωB97M-V": 10.84, "PBE0-D3(BJ)": 10.75, "r²SCAN-D4": 10.72, "B2GP-PLYP-D3(BJ)": 10.92, "CCSD(T)": 10.92}, "Hartree–Fock_orbitals_[binding_eV,kinetic_eV,electrons]": [[11.9, 30.3, 4, "moved to the ionisation energy"], [12.5, 22.4, 2], [13.0, 22.7, 4], [16.1, 14.9, 2], [54.6, 49.7, 6], [94.9, 36.7, 2]], "BEB_cross_section_Å²": {"12 eV": 0.262, "15 eV": 1.5, "20 eV": 3.75, "30 eV": 6.45, "50 eV": 8.1, "70 eV": 8.24, "100 eV": 7.79, "200 eV": 5.97, "500 eV": 3.42, "1000 eV": 2.06}, "its_peak": {"eV": 64, "Å²": 8.26}, "BEB_rate_coefficient_for_Maxwellian_electrons_m³_per_s": {"kT = 2 eV": {"value": 2.1e-16, "with_the_methods'_highest_and_lowest_ionisation_energies": [2e-16, 2.2e-16]}, "kT = 3 eV": {"value": 1.9e-15, "with_the_methods'_highest_and_lowest_ionisation_energies": [1.8e-15, 1.9e-15]}, "kT = 5 eV": {"value": 1.3e-14, "with_the_methods'_highest_and_lowest_ionisation_energies": [1.3e-14, 1.3e-14]}, "kT = 10 eV": {"value": 6.4e-14, "with_the_methods'_highest_and_lowest_ionisation_energies": [6.4e-14, 6.5e-14]}}, "on_G₀W₀'s_levels": {"G₀W₀_levels_[binding_eV,kinetic_eV,electrons,make-up]": [[11.0, 30.7, 4, "65% W 5d, 34% H 1s"], [11.8, 23.7, 2, "60% H 1s, 32% W 5d"], [12.1, 23.6, 4, "65% H 1s, 32% W 5d"], [14.8, 14.8, 2, "67% H 1s, 28% W 6s"], [49.0, 49.7, 6, "98% W 5p", "DFT's"], [84.7, 37.2, 2, "96% W 5s", "DFT's"]], "BEB_cross_section_Å²": {"12 eV": 0.242, "15 eV": 1.8, "20 eV": 4.26, "30 eV": 7.03, "50 eV": 8.67, "70 eV": 8.8, "100 eV": 8.3, "200 eV": 6.34, "500 eV": 3.62, "1000 eV": 2.17}, "its_peak": {"eV": 63, "Å²": 8.83}, "BEB_rate_coefficient_for_Maxwellian_electrons_m³_per_s": {"kT = 2 eV": 2.4e-16, "kT = 3 eV": 2.2e-15, "kT = 5 eV": 1.4e-14, "kT = 10 eV": 7.1e-14}, "agreement": "Its first level, at 10.99 eV, is within 1% of ωB97M-V's vertical ionisation energy without its spin–orbit shift. Its peak is 7% above that on Hartree–Fock's levels, and its rate at kT = 3 eV is 16% above theirs."}, "in_ωB97M-V": {"dipole_moment_D": 1.69, "mean_polarisability_Å³": 7.26}, "atoms_in_ωB97X-D3(BJ)_Å": "W 0.000 0.000 0.000; H 0.622 0.565 -1.488; H -1.357 -1.026 -0.165; H -0.203 1.228 1.171; H 1.516 -0.593 -0.309; H 1.020 -0.194 1.291; H 0.326 -1.550 0.487", "run_times": ["ωB97X-D3(BJ) relaxations of a neutral species, with its vibrations, and its single points in four functionals and with spin–orbit coupling, and its ions at that structure, its Hartree–Fock orbitals and its dipole in small fields, in PySCF (7 atoms): 263 s on 4 vCPUs (AMD EPYC).", "ωB97X-D3(BJ) single points of a neutral and its cation, with the neutral's Hartree–Fock orbitals and G0W0 levels, in PySCF (7 atoms): 15 s on 4 vCPUs (Intel Xeon)."]}